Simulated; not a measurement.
{"formula": "La2ZnN2", "space_group": "I4/mmm", "property": "Bader charges", "method": {"name": "r²SCAN, with Bader's analysis of the density", "program": "our DFT code", "known_error": "In our tests on over 100 crystals, our DFT code's and VASP's mean charges of an element differed by 0.01 e in the median, and by about 0.3 e at most, in perchlorates, where our DFT code's match a calculation with all the electrons."}, "notes": ["A Bader charge is not an oxidation state: in a salt it's usually smaller, and in an alloy it also counts how the atoms share the space.", "Our own script averages the atoms' charges, and gives any maximum of the density on a bond between two like atoms of a non-metal or metalloid to those atoms.", "Electrons between the atoms, as in an electride, count as an atom's unless the density has a maximum there."], "values": {"mean_charges_e": {"La": 1.64, "Zn": 0.02, "N": -1.66}, "mean_basin_volumes_Å3": {"La": 20.7, "Zn": 19.4, "N": 14.7}}, "structure": {"cell": {"a": 3.773, "c": 12.681}, "sites": [["La", "4e", 0, 0, 0.349], ["Zn", "2a", 0, 0, 0], ["N", "4e", 0, 0, 0.1572]], "relaxed_in": "r²SCAN", "starting_structure": "a calculated one from the Alexandria database"}, "ground_state": {"method": "r²SCAN", "program": "our DFT code", "energy_above_hull_meV_per_atom": 121, "magnetic_order": "none"}, "run_times": {"this_property": ["Our DFT code, r²SCAN single point with Bader charges (5 atoms, 972 k-points): 17 s on 4 vCPUs (Intel Xeon)."]}}